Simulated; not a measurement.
{"formula": "AgGaSnS4", "space_group": "I-4", "property": "dielectric response", "method": {"name": "r²SCAN perturbation theory for the field, and r²SCAN+rVV10 finite displacements for the vibrations, at 0 K", "program": "dft", "known_error": "In our tests against measurements, in r²SCAN, electronic permittivities over 5, in transition metals' compounds, were typically 16% too high (12 crystals), and static ones under 20 in those compounds were 13% off (10, mostly measured at room temperature)."}, "notes": ["The indices and the reflectance, at normal incidence, hold well below the gap and above the vibrations, and the polarisability is by Clausius and Mossotti's relation. A single permittivity is a mean over directions, and the single index and the reflectance follow from the mean electronic permittivity. The principal indices are listed lowest first, and the birefringence is their spread.", "Tensors have x along a and y in the plane of a and b, and a Born tensor is that of the atom at its site's listed position, with a row for each direction of the field.", "The listed frequencies are harmonic, at Γ and transverse, with each degenerate set given once. Stability away from Γ wasn't calculated.", "The static permittivity is for a cell that keeps its shape, so it leaves out any part from a piezoelectric strain.", "The values leave out spin–orbit coupling.", "The remaining notes are on the crystal's structure and ground state.", "r²SCAN+rVV10 puts Cu's and Ag's filled d levels too high, so such a compound's gap is typically 0.6 to 1.1 eV too narrow, and can close."], "values": {"static_permittivity": 9.09, "electronic_permittivity": 6.12, "ionic_permittivity": 2.97, "refractive_index": 2.47, "principal_refractive_indices": [2.463, 2.479, 2.479], "birefringence": 0.016, "reflectance_below_the_gap": 0.18, "electronic_polarisability_Å3_per_formula_unit": 24.9, "static_permittivity_tensor": [[8.82, 0, 0], [0, 8.82, 0], [0, 0, 9.63]], "electronic_permittivity_tensor": [[6.14, 0, 0], [0, 6.14, 0], [0, 0, 6.07]], "born_charges_e": [{"site": "Ag", "mean": 0.97, "tensor": [[1.06, 0.01, 0], [-0.01, 1.06, 0], [0, 0, 0.8]]}, {"site": "Ga", "mean": 2.7, "tensor": [[2.57, 0.59, 0], [-0.59, 2.57, 0], [0, 0, 2.96]]}, {"site": "Sn", "mean": 3.24, "tensor": [[3.22, -0.67, 0], [0.67, 3.22, 0], [0, 0, 3.3]]}, {"site": "S", "mean": -1.73, "tensor": [[-1.4, -0.12, -0.07], [-0.15, -2.03, 0.77], [-0.31, 0.72, -1.76]]}], "infrared_active_frequencies_cm-1": [55, 67, 114, 152, 196, 199, 310, 324, 357, 358], "permittivity_that_each_adds": [0.32, 0.1, 0.18, 0.28, 0.37, 0.29, 0.28, 0.84, 0.16, 0.16], "other_optical_frequencies_cm-1": [200, 290, 353], "highest_polar_longitudinal_frequency_cm-1": 380}, "structure": {"cell": {"a": 5.702, "c": 10.171}, "sites": [["Ag", "2a", 0, 0, 0], ["Ga", "2c", 0, 0.5, 0.25], ["Sn", "2b", 0, 0, 0.5], ["S", "8g", 0.2381, 0.2434, 0.3591]], "relaxed_in": "r²SCAN+rVV10", "starting_structure": "a calculated one, made by putting other elements into a structure from the Materials Project or the Crystallography Open Database and relaxing it with the learned potential PET-OMat"}, "ground_state": {"method": "r²SCAN+rVV10", "program": "dft", "energy_above_hull_meV_per_atom": 37, "magnetic_order": "none"}, "notes_on_the_results": {"notes": ["Of the 2.97 that the ions add to the mean permittivity, 0.84 comes from the vibration at 324 cm⁻¹ (kinetic energy 64% S, 21% Ga and 14% Sn), 0.37 from that at 196 cm⁻¹ (62% S, 22% Sn and 11% Ag) and 0.32 from that at 55 cm⁻¹ (57% Ag, 26% S and 12% Ga). The polar vibrations' mean frequency, weighted by what each adds and taken over inverse squares, is 127 cm⁻¹.", "The lowest optical vibration's kinetic energy is 57% Ag, 26% S and 12% Ga, and the highest one's 84% S and 16% Sn."]}, "run_times": {"this_property": ["r²SCAN+rVV10 finite-difference Γ-point phonons with their ground state (7 atoms, 5×5×5 k-mesh): 74 s on 16 vCPUs (Intel Xeon).", "r²SCAN DFPT permittivity and Born charges with their ground state (7 atoms, 5×5×5 k-mesh, further k-points of its own for the field's response): 26 s on 4 vCPUs (AMD EPYC 9R45).", "Together these used 21 vCPU-minutes."]}}